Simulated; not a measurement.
{"formula": "Zr2NbB6", "space_group": "P6/mmm", "property": "electric field gradients and quadrupole couplings", "method": {"name": "r²SCAN", "program": "dft", "known_error": "In our tests on 74 crystals, 83 quadrupole couplings of various elements lay typically 10% from the measured ones, and within 25% four times in five, though small ones can be far off."}, "notes": ["The gradients are for atoms at rest. Vzz is the tensor's principal value of largest size. A coupling is the size of eQVzz/h, for the isotope's tabulated quadrupole moment Q (Stone, IAEA, INDC(NDS)-0833, 2021)."], "caution": "Some of these results are doubtful; see the notes after them.", "values": {"sites": {"Zr": {"Vzz_1e21_V_per_m2": 3.61, "asymmetry": 0.0, "isotope": "91Zr", "quadrupole_coupling_size_MHz": 15.4, "highest_NQR_line_MHz": 4.61}, "Nb": {"Vzz_1e21_V_per_m2": 5.89, "asymmetry": 0.0, "isotope": "93Nb", "quadrupole_coupling_size_MHz": 45.6, "highest_NQR_line_MHz": 7.6}, "B": {"Vzz_1e21_V_per_m2": -0.22, "asymmetry": 0.09, "Vzz_axis": "at right angles to c", "isotope": "11B", "quadrupole_coupling_size_MHz": 0.216, "highest_NQR_line_MHz": 0.108}}}, "structure": {"cell": {"a": 5.441, "c": 3.477}, "sites": [["Zr", "2c", "1/3", "2/3", 0], ["Nb", "1a", 0, 0, 0], ["B", "6k", 0.3306, 0, 0.5]], "relaxed_in": "r²SCAN", "starting_structure": "a calculated one from the Alexandria database"}, "ground_state": {"method": "r²SCAN", "program": "dft", "energy_above_hull_meV_per_atom": 7, "magnetic_order": "none"}, "notes_on_the_results": {"notes": ["Among the atoms of B, Vzz lies along 3 different directions.", "By Löwdin's projections, B's p orbital along the axis of Vzz holds 0.85 electrons, and the two across it 0.87 each on average. These counts move charge from anions to cations, so they compare only between sites with like neighbours, and to about 0.03 electron. In our tests an imbalance of under 0.2 electron followed the gradient poorly.", "At Zr and Nb, a coarser mesh of k-points may change the gradient by up to a quarter, or by 0.04 × 10²¹ V/m² where it is small."]}, "run_times": {"this_property": ["r²SCAN single point with electric field gradients (9 atoms, 5,400 k-points): 8 s on 16 vCPUs (AMD EPYC).", "r²SCAN single point with electric field gradients (9 atoms, 2,592 k-points): 14 s on 4 vCPUs (AMD EPYC).", "r²SCAN single point (9 atoms, 1,134 k-points): 10 s on 4 vCPUs (AMD EPYC).", "Together these used 3.7 vCPU-minutes."]}}